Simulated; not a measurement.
{"formula": "CoPt3O6", "space_group": "Cmmm", "property": "surface energy and band edges", "of": {"face": "(0 0 1)", "termination": "half a plane of CoPtO4, with Pt2O2 at 1.59 Å beneath it as cut"}, "method": {"name": "r²SCAN+U (U = 2.3 eV on Co) on a slab", "program": "dft"}, "notes": ["The cut leaves half of one plane on each side, and a face that ends in a whole plane can have very different values.", "The cut breaks 11.4 Pt–O (2.02 Å) and 5.7 Co–O (2.17 Å) bonds per nm², for the two new faces together.", "In the slab, the orbitals that have a U started from the crystal's own filling. The free atoms were slightly shaken. The outer ions' other fillings weren't searched, and one may lie lower.", "The slab is bare and stoichiometric. A learned potential (PET-OMat) chose its cut and starting positions, from which r²SCAN+U relaxed it.", "The values leave out spin–orbit coupling.", "The remaining notes are on the crystal's structure and ground state.", "In our tests on oxides, the gap in r²SCAN with a U missed measured ones by 0.5 eV on average, and was about as often too wide as too narrow.", "r²SCAN+U can choose the wrong magnetic order, or give one to a crystal that really has none."], "caution": "Some of these results are doubtful; see the notes after them.", "values": {"surface_energy_J_per_m2": null, "ionisation_energy_eV": null, "electron_affinity_eV": null}, "structure": {"cell": {"a": 7.067, "b": 9.928, "c": 3.187}, "sites": [["Co", "2a", 0, 0, 0], ["Pt", "2b", 0.5, 0, 0], ["Pt", "4f", 0.25, 0.25, 0.5], ["O", "4j", 0, 0.1482, 0.5], ["O", "8p", 0.2133, 0.3725, 0]], "relaxed_in": "r²SCAN+U (U = 2.3 eV on Co)", "starting_structure": "a calculated one from the Materials Project", "slab": {"atoms": 80, "thickness_A": 12.7, "surface_cell": {"a": 7.07, "b": 9.93, "gamma": 90.0}}}, "ground_state": {"method": "r²SCAN+U", "program": "dft", "energy_above_hull_meV_per_atom": 0, "magnetic_order": "antiferromagnetic"}, "notes_on_the_results": {"notes": ["The slab, or the cell that it's set against, may not have kept the crystal's state of spins and orbitals, since the slab has under a quarter of that cell's gap. So its figures are unreliable, and none is given as a value."], "on_the_method": {"known_error": "None applies, since it gives no value."}}, "run_times": {"this_property": ["The learned potential PET-OMat, first guess at the structure, which DFT may not use (20 atoms): 12 s on 4 vCPUs (AMD EPYC).", "The learned potential PET-OMat, screening and relaxations of candidate slabs, 4 runs: from 67 s (at most 96 atoms, 1 face) to 3.5 min (at most 96 atoms, 9 faces) on 16 vCPUs (Intel Xeon), summing to 9.3 min.", "r²SCAN+U relaxation in a fixed cell, 9 runs (spin-polarised): from 48 s (20 atoms, 150 k-points, 5 steps) to 25 min (80 atoms, 24 k-points, cell with vacuum, 9 steps) on 16 vCPUs, summing to 67 min.", "r²SCAN+U single point, 15 runs (spin-polarised): from 15 s (20 atoms, 175 k-points) to 32 min (120 atoms, 48 k-points, cell with vacuum) on 16 vCPUs, summing to 1.7 h.", "r²SCAN+U single point with band energies (60 atoms, 25 k-points, bands at 20 k-points, spin-polarised, cell with vacuum): 8.6 min on 16 vCPUs (Intel Xeon).", "r²SCAN+U single point with band energies, 2 runs (20 atoms, bands at 1 k-point, spin-polarised): 27 s (45 k-points) and 67 s (75 k-points) on 4 vCPUs (Intel Xeon).", "HSE06 single point with band energies (20 atoms, 45 k-points, bands at 4 k-points, spin-polarised): 38 s on 16 vCPUs (AMD EPYC).", "HSE06 single point (40 atoms, 9 k-points, spin-polarised, cell with vacuum): 1.9 h on 16 vCPUs (Intel Xeon).", "Together these used 80 vCPU-hours.", "These runs were for 5 cuts of its faces together."]}}